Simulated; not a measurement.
{"formula": "KSbO2", "space_group": "C2/c", "property": "Seebeck coefficient against doping and temperature", "of": {"carriers": "holes"}, "method": {"name": "Boltzmann equation at a constant relaxation time, on HSE06's bands with spin–orbit coupling, as our own script fitted them to its levels and r²SCAN's", "program": "The DFT code and BoltzTraP2 26.3.1", "known_error": "In our only tests with gaps over 1 eV in r²SCAN, on three oxides and TiCoSb, whose gaps reach 2.2 eV, it fell short of all 14 measured coefficients, typically by a third."}, "notes": ["BoltzTraP2 interpolated the bands from 300 k-points that symmetry leaves distinct, and misses further points near the edges by about 1 meV.", "Each mass is that of one parabolic band with as many holes and the same conductivity or Seebeck coefficient.", "The values without an axis are for grains of all orientations side by side. In so low a symmetry the axes are the conductivity's principal ones, which are found anew at each doping and temperature.", "While one sign of carrier conducts, the coefficient depends on how the relaxation time changes with energy, and not on its length. The second set of values has scattering in proportion to the density of states, which in doped crystals missed measurements by more, nearly always falling short, and sometimes had the wrong sign.", "Doping only moves the Fermi level in the static crystal's bands, which is crude at 10²¹ per cm³. Phonon drag and polarons are left out, and whether the crystal can be so doped or so heated isn't calculated.", "The remaining notes are on the crystal's structure and ground state.", "The gap in r²SCAN is typically 20 to 30% too narrow, by our tests."], "caution": "Some of these results are doubtful; see the notes after them.", "structure": {"cell": {"a": 7.879, "b": 8.325, "c": 5.598, "beta": 124.81}, "sites": [["K", "4e", 0, 0.1345, 0.25], ["Sb", "4e", 0, 0.5978, 0.25], ["O", "8f", 0.1811, 0.4488, 0.219]], "relaxed_in": "r²SCAN", "starting_structure": "a calculated one from the Materials Project"}, "values": {"net_doping_per_cm3": [1e+18, 1e+19, 1e+20, 1e+21], "seebeck_coefficient_microvolt_per_K": {"300 K": [675, 477, 281, 110], "600 K": [753, 555, 357, 166], "900 K": [790, 591, 393, 196]}, "seebeck_coefficient_with_scattering_by_density_of_states_microvolt_per_K": {"300 K": [628, 430, 236, 76], "600 K": [727, 529, 333, 159], "900 K": [790, 591, 394, 210]}, "seebeck_coefficient_by_axis_microvolt_per_K": {"best conducting": {"300 K": [676, 478, 282, 113], "600 K": [757, 559, 362, 170], "900 K": [794, 596, 398, 201]}, "second": {"300 K": [679, 481, 284, 97], "600 K": [735, 536, 338, 139], "900 K": [761, 562, 364, 163]}, "third": {"300 K": [654, 455, 259, 86], "600 K": [727, 529, 331, 140], "900 K": [763, 565, 366, 170]}}, "conductivity_over_relaxation_time_1e18_per_ohm_m_s": {"300 K": [0.014, 0.14, 1.3, 12], "600 K": [0.012, 0.12, 1.2, 11], "900 K": [0.011, 0.11, 1.1, 10]}, "conductivity_over_relaxation_time_by_axis_1e18_per_ohm_m_s": {"best conducting": {"300 K": [0.034, 0.34, 3.3, 30], "600 K": [0.03, 0.3, 3.0, 28], "900 K": [0.028, 0.28, 2.8, 27]}, "second": {"300 K": [0.0044, 0.044, 0.44, 4.0], "600 K": [0.0036, 0.036, 0.36, 3.1], "900 K": [0.0029, 0.029, 0.29, 2.6]}, "third": {"300 K": [0.0029, 0.029, 0.28, 2.1], "600 K": [0.0021, 0.021, 0.21, 1.7], "900 K": [0.0017, 0.017, 0.17, 1.5]}}, "fermi_level_below_the_valence_band_top_eV": {"300 K": [-0.14, -0.08, -0.02, 0.07], "600 K": [-0.34, -0.22, -0.1, 0.05], "900 K": [-0.55, -0.37, -0.19, 0.01]}, "conductivity_mass_in_electron_masses": {"300 K": [2.1, 2.1, 2.1, 2.3], "600 K": [2.4, 2.4, 2.4, 2.6], "900 K": [2.6, 2.6, 2.6, 2.7]}, "seebeck_mass_in_electron_masses": {"300 K": [4.1, 4.1, 4.1, 4.0], "600 K": [3.7, 3.7, 3.7, 3.5], "900 K": [3.3, 3.3, 3.3, 3.1]}, "highest_power_factor_over_relaxation_time_1e10_W_per_m_K2_s": {"300 K": 15, "600 K": 30, "900 K": 40}, "doping_at_that_power_factor_per_cm3": {"300 K": 6e+20, "600 K": 9e+20, "900 K": 1e+21}, "seebeck_coefficient_at_that_power_factor_microvolt_per_K": {"300 K": 147, "600 K": 172, "900 K": 196}, "gap_of_these_bands_eV": 2.92}, "ground_state": {"method": "r²SCAN", "program": "dft", "energy_above_hull_meV_per_atom": 0, "magnetic_order": "none"}, "notes_on_the_results": {"notes": ["The bands are r²SCAN's, corrected by a fit to HSE06's own levels at 57 k-points. Near the edges the fit misses a point that is left out of it by about 1 meV, on average.", "The bands have a gap of 2.92 eV, against a gap of 2.29 eV in r²SCAN with spin–orbit coupling.", "Within 0.3 eV of their top, the valence bands have maxima at the zone-boundary point k = (0, 1, 0) (one valley). Here k is in the reciprocal axes of the conventional cell. Valleys with a barrier of under 15 meV between them count as one.", "The highest power factor is sought among the dopings of 10¹⁷ to 10²¹ per cm³ that give the coefficient the carriers' own sign, and leave the Fermi level within 0.5 eV of the gap. At 900 K it is still rising at one of those limits.", "The remaining notes are on the crystal's structure and ground state.", "Learned potentials relaxed some other structures of this formula and put them higher, and DFT didn't calculate them, so one may still be lower."]}, "run_times": {"this_property": ["r²SCAN+SOC single point with band energies, 5 runs (8 atoms, 60 k-points): from 7 s (bands at 14 k-points) to 16 s (bands at 111 k-points) on 16 vCPUs (AMD EPYC), summing to 60 s.", "r²SCAN+SOC single point with band energies (8 atoms, 60 k-points, bands at 4 k-points): 13 s on 4 vCPUs (AMD EPYC).", "Gaussian-process model of a hybrid's correction to the bands, 3 runs: 1 to 2 s each on 4 vCPUs (AMD EPYC), summing to 4 s.", "HSE06+SOC single point with band energies, 2 runs (8 atoms, 36 k-points, light settings): 47 s (bands at 24 k-points) and 49 s (bands at 19 k-points) on 16 vCPUs (AMD EPYC).", "BoltzTraP2, band interpolation and Boltzmann transport (8 atoms, 3 bands, 300 irreducible k-points): 5 s on 4 vCPUs (AMD EPYC).", "BoltzTraP2, band interpolation and search for valleys (8 atoms, 3 bands, 300 irreducible k-points): 4 s on 4 vCPUs (AMD EPYC).", "Together these used 43 vCPU-minutes."]}}